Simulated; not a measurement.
{"formula": "Sr3UN4", "space_group": "P2/c", "property": "orbital make-up of the electronic states", "method": {"name": "r²SCAN, with Löwdin's projections of the states", "program": "our DFT code", "known_error": "In our tests on 61 crystals, our DFT code and VASP agreed within 0.05 eV on a centre and 1 point on a share nine times in ten, but another choice of orbitals often changes a share by 10 to 60% of itself, and typically moves a centre by 0.1 eV, or by 0.3 for an early metal's d and 0.7 for a metal's p."}, "notes": ["Our DFT code projects the states on free atoms' orbitals, made orthogonal by Löwdin's method, and our own script averages over energy, so counts and shares are approximate.", "A shell's centre is the mean energy of the middle 80% of its filled states, over all its element's atoms, and its marks are the means around their 10% and 90% points. Its count includes its share of the bonds, so a formally empty shell has one too.", "What a shell has below the lowest energy that is counted, as in the 2s bands of N, O and F, is left out, so its count can be short.", "Energies are from the valence-band top, and states are counted down to −12 eV. A shell may have gaps between its marks, so its centre is a mean and needn't be a level. Weight in a distant band can pull a mark far out, and the centre too.", "In reality the 5f states of U are much changed by spin–orbit coupling and by correlation, which are left out, so their figures are only a rough guide.", "The shares of the highest filled and the lowest empty state are means over any states that are degenerate with them. Those within 0.3 eV can differ, since a flatter band nearby can outweigh that state.", "The rest of the states lies in shells that aren't named, such as most elements' outer s, or in no orbital, as between the atoms. Most metals' empty p shells aren't projected on, so their neighbours' counts and shares take in part of that weight.", "The empty d shell of Sr is projected on for the shares, and not for the counts.", "The d shells of Sr and U are wide enough to take in part of the neighbours' states, so their weight in the filled states can be too high.", "The remaining notes are on the crystal's structure and ground state.", "In our tests against measurement, r²SCAN bound U₂N₃ too strongly, by 0.12 to 0.15 eV per atom, though it had UN's formation energy right.", "The gap in r²SCAN is typically 20 to 30% too narrow, by our tests.", "With spin–orbit coupling a gap in r²SCAN is usually too narrow, so it needn't be nearer the real one than the gap without."], "values": {"filled_shells": {"U 6d": {"electrons_per_atom": 2.1, "centre_eV": -2.3, "lower_mark_eV": -4.2, "upper_mark_eV": -1.2}, "U 5f": {"electrons_per_atom": 2.6, "centre_eV": -1.11, "lower_mark_eV": -2.8, "upper_mark_eV": -0.4}, "N 2p": {"electrons_per_atom": 4.3, "centre_eV": -1.39, "lower_mark_eV": -2.6, "upper_mark_eV": -0.4}}, "shares_within_0.3_eV_of_the_valence_band_top_percent": {"N 2p": 74, "Sr 4d": 11, "U 5f": 7, "U 6d": 1, "the rest": 8}, "shares_within_0.3_eV_of_the_conduction_band_bottom_percent": {"U 5f": 86, "Sr 4d": 10, "N 2p": 2, "U 6d": 1, "the rest": 1}, "shares_of_the_highest_filled_state_percent": {"N 2p": 82, "U 5f": 4, "Sr 4d": 1, "the rest": 13}, "shares_of_the_lowest_empty_state_percent": {"U 5f": 84, "Sr 4d": 12, "N 2p": 3, "the rest": 1}}, "structure": {"cell": {"a": 6.409, "b": 7.285, "c": 6.302, "beta": 110.48}, "sites": [["Sr", "2e", 0, 0.1211, 0.25], ["Sr", "2e", 0, 0.6276, 0.25], ["Sr", "2f", 0.5, 0.3771, 0.25], ["U", "2f", 0.5, 0.8782, 0.25], ["N", "4g", 0.277, 0.3302, 0.5495], ["N", "4g", 0.3073, 0.0939, 0.0037]], "relaxed_in": "r²SCAN", "starting_structure": "a calculated one from the Alexandria database"}, "ground_state": {"method": "r²SCAN", "program": "our DFT code", "energy_above_hull_meV_per_atom": 0, "magnetic_order": "none"}, "run_times": {"this_property": ["Our DFT code, r²SCAN single point with density of states, 2 runs (16 atoms, 80 k-points, 720-point k-mesh for the density of states): 38 to 39 s each on 16 vCPUs (AMD EPYC).", "Of these, the runs added for the analysis of the shells (methods run: r²SCAN) used 10 vCPU-minutes.", "Of these, the runs added for the analysis of the band edges (methods run: r²SCAN) used 10 vCPU-minutes.", "A calculation may also rest on runs that weren't added for it."]}}